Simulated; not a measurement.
{"formula": "C10H10ClFN2OS", "space_group": "P-1", "property": "band gap", "method": {"name": "HSE06, without phonons or spin–orbit coupling, but for the values that name the coupling", "program": "dft", "known_error": ""}, "notes": ["HSE06's band edges were sought on its k-mesh, at points where the ground state's bands lie at or near their edges, and where its own levels pointed to a narrower gap. So a place that symmetry doesn't fix is usually taken from those bands, and is only rough.", "Coordinates of k are in the reciprocal axes of the conventional cell."], "values": {"band_gap_eV": 3.68, "gap_type": "indirect, but nearly direct", "valence_top_at": "near k = (0.28, 0.1, −0.1)", "conduction_bottom_at": "zone-boundary point k = (0.5, −0.5, 0.5)", "least_direct_gap_eV": 3.7, "least_direct_gap_at": "near k = (0.33, 0.33, 0.33)", "band_gap_with_spin_orbit_eV": 3.68}, "structure": {"cell": {"a": 5.237, "b": 8.733, "c": 11.843, "alpha": 99.83, "beta": 93.37, "gamma": 92.35}, "sites": [["C", "2i", 0.0011, 0.2674, 0.3692], ["C", "2i", 0.0599, 0.8342, 0.7327], ["C", "2i", 0.0973, 0.1692, 0.1777], ["C", "2i", 0.212, 0.3708, 0.3839], ["C", "2i", 0.2378, 0.8053, 0.2402], ["C", "2i", 0.3123, 0.2726, 0.1894], ["C", "2i", 0.3546, 0.645, 0.9342], ["C", "2i", 0.3664, 0.8054, 0.1297], ["C", "2i", 0.3663, 0.9131, 0.3423], ["C", "2i", 0.3696, 0.3735, 0.2938], ["H", "2i", 0.0517, 0.0908, 0.0968], ["H", "2i", 0.0405, 0.84, 0.2272], ["H", "2i", 0.1166, 0.6221, 0.0607], ["H", "2i", 0.2258, 0.9144, 0.7429], ["H", "2i", 0.221, 0.6862, 0.2574], ["H", "2i", 0.254, 0.448, 0.4652], ["H", "2i", 0.2469, 0.924, 0.4148], ["H", "2i", 0.4148, 0.0281, 0.3238], ["H", "2i", 0.4035, 0.1718, 0.0273], ["H", "2i", 0.4645, 0.5466, 0.6956], ["O", "2i", 0.4574, 0.1018, 0.881], ["N", "2i", 0.2623, 0.6937, 0.0414], ["N", "2i", 0.4569, 0.2625, 0.0927], ["S", "2i", 0.2241, 0.4807, 0.8546], ["Cl", "2i", 0.338, 0.1622, 0.6097], ["F", "2i", 0.1509, 0.7349, 0.5427]], "relaxed_in": "r²SCAN+rVV10", "starting_structure": "a measured one from the Crystallography Open Database"}, "ground_state": {"method": "r²SCAN+rVV10", "program": "dft", "energy_above_hull_meV_per_atom": 263, "band_gap_eV": 2.9, "magnetic_order": "none"}, "notes_on_the_results": {"notes": ["Spin–orbit coupling doesn't change the gap in r²SCAN on this structure, and so is taken not to change HSE06's.", "The remaining notes are on the crystal's structure and ground state.", "Its volume ends 7% smaller than in the measured structure from which it began. The calculation leaves out thermal and zero-point expansion."]}, "run_times": {"this_property": ["HSE06 single point with band energies (52 atoms, 20 k-points, bands at 9 k-points): 43 s on 32 vCPUs (Intel Xeon).", "r²SCAN single point, 2 runs (52 atoms): 5 s (20 k-points) and 11 s (84 k-points) on 16 vCPUs (AMD EPYC).", "r²SCAN single point with band energies, 2 runs (52 atoms, 20 k-points): 15 s (bands at 53 k-points) and 20 s (bands at 105 k-points) on 16 vCPUs (AMD EPYC).", "r²SCAN+SOC single point with band energies (52 atoms, 20 k-points, with a search for the band edges over many further k-points): 18 s on 16 vCPUs (AMD EPYC).", "Together these used 41 vCPU-minutes.", "Of these, the runs added for a study of the band edges with spin–orbit coupling (methods run: r²SCAN, r²SCAN+SOC) used 18 vCPU-minutes.", "A calculation may also rest on runs that weren't added for it."]}}